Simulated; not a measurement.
{"formula": "Ca3In2P4", "space_group": "Pnnm", "property": "Bader charges", "method": {"name": "r²SCAN, with Bader's analysis of the density", "program": "our DFT code", "known_error": "In our tests on over 100 crystals, our DFT code's and VASP's mean charges of an element differed by 0.01 e in the median, and by about 0.3 e at most, in perchlorates, where our DFT code's match a calculation with all the electrons."}, "notes": ["A Bader charge is not an oxidation state: in a salt it's usually smaller, and in an alloy it also counts how the atoms share the space.", "Our own script averages the atoms' charges, and gives any maximum of the density on a bond between two like atoms of a non-metal or metalloid to those atoms.", "The remaining notes are on the crystal's structure and ground state.", "The gap in r²SCAN is typically 20 to 30% too narrow, by our tests."], "caution": "The crystal's structure or ground state is in some doubt; see the notes after the results.", "values": {"mean_charges_e": {"Ca": 1.46, "In": 0.83, "P": -1.51}, "mean_basin_volumes_Å3": {"Ca": 14.1, "In": 20.6, "P": 33.1}}, "structure": {"cell": {"a": 6.523, "b": 15.802, "c": 4.188}, "sites": [["Ca", "2a", 0, 0, 0], ["Ca", "4g", 0.2711, 0.1953, 0], ["In", "4g", 0.1374, 0.4116, 0], ["P", "4g", 0.2363, 0.8283, 0], ["P", "4g", 0.2528, 0.569, 0]], "relaxed_in": "r²SCAN", "starting_structure": "a calculated one from the Alexandria database"}, "ground_state": {"method": "r²SCAN", "program": "our DFT code", "energy_above_hull_meV_per_atom": 0, "magnetic_order": "none"}, "notes_on_the_results": {"notes": ["The remaining notes are on the crystal's structure and ground state.", "Learned potentials relaxed some other structures of this formula and put them higher, and DFT didn't calculate them, so one may still be lower."]}, "run_times": {"this_property": ["Our DFT code, r²SCAN single point with Bader charges (18 atoms, 100 k-points): 34 s on 4 vCPUs (AMD EPYC)."]}}